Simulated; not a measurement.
{"material": "Al0.75Sc0.25N with Si on 6.25% of the cation sites and compensating vacancies on 2.08% of the cation sites, as a (0001) film at +3% biaxial strain", "series": ["Al0.75Sc0.25N with 3 X on cation sites and 1 cation vacancy, in a cell of 48 formula units, as a film at +3% strain: the element X changes", "Al0.75Sc0.25N with 3 Si on cation sites and 1 cation vacancy, in a cell of 48 formula units, as a film: the strain changes"], "method": "Plane-wave PAW DFT in our DFT code, with static nuclei, in a neutral periodic cell of 48 formula units, Al32Sc12Si3N48. Structures were searched with the learned potential PET-MAD, which also proposed the steps, and relaxed on r²SCAN+rVV10's forces at the k-point (¼, ¼, ¼). Values in r²SCAN, PBEsol and LDA are each relaxed again in that functional, on its own lattice, and HSE06's are single points on the r²SCAN+rVV10 structures. Energies, gaps and charges are taken on four k-points that include Γ, after a search for lower electronic states, which also tries spin in the main method, and in the others if the gap is narrow. A gap is between the last filled and the first empty level there, a defect's included. The smooth cutoff is centred at 570 eV, or 510 eV in HSE06. The film is a bulk cell with no surfaces, whose plane is held at this strain from the same composition's stress-free wurtzite phase (positive is tensile). Its height is free. The cations are in one fixed quasi-random arrangement. Coordinations are Hoppe's effective ones, with their weighted bond lengths. PET-MAD tried each compensating vacancy or guest anion on each site in turn, separately in each stress-free phase. The layered structure is the wurtzite's own cell, relaxed with each column's mean buckling held at zero, so it needn't be a minimum. Two cells' levels are lined up by the mean electrostatic potential at their N atoms. There is no vibrational, surface or interface energy.", "known_errors": ["The checks against measurements give mean differences, for r²SCAN+rVV10 unless another method is named. Our marks were set beforehand. A value's is in brackets, and changes between compositions or stresses have to be within 50% of their size, with 80% going the right way.", "The lattice constant a, against AlScN and GaScN films: 0.8% off on 13 values (mark 1%); the changes are 31% off; 9 of 9 go the right way. This met our marks.", "The ratio c/a, against AlScN, AlBN, GaScN and ZnMgO films: 0.9% off on 20 values (mark 1.5%); the changes are 33% off; 12 of 12 go the right way. This met our marks.", "The HSE06 gap, against AlScN, AlBN, AlYN and ZnMgO films: 12% off on 13 values (mark 10%); the changes are 39% off; 7 of 8 go the right way. This missed our marks.", "The dopant's share past which rock salt is lower than wurtzite, against where it first appears in films: 33% off on 4 values (mark 25%). This missed our marks. It's 49% against 35 to 40% in AlScN, 37% against 58% in ZnMgO, and 19% against 30% in AlCrN.", "Other dopants weren't checked, nor the effects of vacancies or strain.", "VASP's r²SCAN+rVV10 differs by 1% on 7 energies (of 339 meV per formula unit on average).", "In undoped crystals, on 33 energies (of 350 meV per formula unit on average), the differences from the RPA are 3% for r²SCAN+rVV10, 5% for r²SCAN, 9% for PBEsol, 6% for LDA and 4% for HSE06.", "A doped cell's stress-free phases are searched twice, the second time harder. So a lower form may remain.", "Another quasi-random arrangement of the dopants changed 36 energies between phases by 5% on average, and 27 meV per formula unit at most."], "energy_over_the_wurtzite_phase_meV_per_formula_unit": {"layered hexagonal (held flat)": {"r²SCAN+rVV10": 120.3, "r²SCAN": 130.4, "PBEsol": 86.3, "LDA": 79.1, "HSE06": 121.0, "methods_agree_on_the_sign": "yes"}}, "lowest_of_these": {"r²SCAN+rVV10": "wurtzite", "r²SCAN": "wurtzite", "PBEsol": "wurtzite", "LDA": "wurtzite", "HSE06": "wurtzite"}, "changes": {"from": "Al0.75Sc0.25N with Si on 6.25% of the cation sites and compensating vacancies on 2.08% of the cation sites, as a (0001) film at 0% biaxial strain", "the layered hexagonal (held flat) phase's energy over the wurtzite phase's, in meV per formula unit": {"r²SCAN+rVV10": -163.8, "r²SCAN": -162.4, "PBEsol": -157.5, "LDA": -162.2, "HSE06": -162.7, "methods_agree_on_the_sign": "yes"}, "the wurtzite phase's gap, in eV": {"r²SCAN+rVV10": -0.13, "r²SCAN": -0.13, "PBEsol": -0.18, "LDA": -0.22, "HSE06": -0.11, "methods_agree_on_the_sign": "yes"}, "the wurtzite phase's last filled and first empty levels, in eV": {"HSE06": [-0.08, -0.19]}}, "phases": {"wurtzite": {"search": "PET-MAD relaxed 17 starts, of which 17 kept this phase, and r²SCAN+rVV10 refined 1.", "r²SCAN+rVV10": {"a_A": 3.309, "c_A": 4.825, "c_over_a": 1.458, "mean_u": 0.4079, "least_and_most_buckling_of_a_column_A": [0.01, 0.61], "volume_per_cation_site_A3": 22.87, "by_element": {"Al": {"coordination": 3.9, "bond_A": 1.919, "bader_charge_e": 2.49}, "Sc": {"coordination": 4.2, "bond_A": 2.11, "bader_charge_e": 1.91}, "Si": {"coordination": 3.8, "bond_A": 1.785, "bader_charge_e": 3.11}, "N": {"coordination": 3.6, "bond_A": 1.935, "bader_charge_e": -2.33}}, "mean_stress_in_the_plane_GPa": 9.1}, "r²SCAN": {"a_A": 3.312, "c_A": 4.845}, "PBEsol": {"a_A": 3.315, "c_A": 4.793}, "LDA": {"a_A": 3.29, "c_A": 4.734}, "gap_eV": {"r²SCAN+rVV10": 3.0, "r²SCAN": 3.02, "PBEsol": 2.54, "LDA": 2.47, "HSE06": 3.89}, "lowest_sites_found": [{"what": "cation vacancy", "bonded_sites": ["N", "N", "N", "N"], "nearest_dopant_A": 3.1}]}, "layered hexagonal (held flat)": {"r²SCAN+rVV10": {"a_A": 3.309, "c_A": 4.346, "c_over_a": 1.314, "mean_u": 0.5, "least_and_most_buckling_of_a_column_A": [0.0, 0.0], "volume_per_cation_site_A3": 20.6, "by_element": {"Al": {"coordination": 4.1, "bond_A": 1.92, "bader_charge_e": 2.52}, "Sc": {"coordination": 4.7, "bond_A": 2.077, "bader_charge_e": 1.87}, "Si": {"coordination": 3.5, "bond_A": 1.76, "bader_charge_e": 3.14}, "N": {"coordination": 4.0, "bond_A": 1.936, "bader_charge_e": -2.34}}, "mean_stress_in_the_plane_GPa": -9.0}, "r²SCAN": {"a_A": 3.312, "c_A": 4.358}, "PBEsol": {"a_A": 3.315, "c_A": 4.332}, "LDA": {"a_A": 3.29, "c_A": 4.287}, "gap_eV": {"r²SCAN+rVV10": 2.23, "r²SCAN": 2.25, "PBEsol": 1.81, "LDA": 1.76, "HSE06": 3.07}, "last_filled_and_first_empty_levels'_shifts_from_the_wurtzite_phase_eV": {"HSE06": [0.64, -0.17]}}}, "r²SCAN+rVV10_structure_of_the_wurtzite_phase": {"cell_A": [[9.926, 0.0, 0.0], [0.0, 11.462, 0.0], [0.0, 0.0, 9.65]], "fractional_positions": {"Al": "0.9980 0.0037 0.0030; 0.1605 0.2526 0.0044; 0.9973 0.1636 0.2540; 0.1579 0.4164 0.2488; 0.9927 0.0018 0.5054; 0.1521 0.2537 0.5023; 0.9952 0.1717 0.7543; 0.1589 0.4151 0.7551; 0.0006 0.5040 0.0016; 0.1524 0.9166 0.2585; 0.9943 0.4943 0.5014; 0.1577 0.7526 0.5079; 0.9884 0.6636 0.7497; 0.1578 0.9202 0.7493; 0.3290 0.1695 0.2633; 0.5103 0.2494 0.4926; 0.3375 0.5011 0.0187; 0.5019 0.7483 0.9981; 0.5098 0.9192 0.2577; 0.5123 0.7508 0.5063; 0.5053 0.9110 0.7482; 0.8338 0.2451 0.0026; 0.6698 0.1549 0.2589; 0.6760 0.9978 0.5086; 0.8337 0.2519 0.5031; 0.6720 0.1678 0.7506; 0.8408 0.7470 0.0038; 0.8404 0.9171 0.2563; 0.6783 0.4992 0.5057; 0.8329 0.7508 0.5022; 0.6805 0.6681 0.7532; 0.8409 0.9143 0.7520", "Sc": "0.1567 0.7507 0.9838; 0.3320 0.0033 0.0015; 0.5024 0.2597 0.0153; 0.3323 0.9927 0.4837; 0.3279 0.1666 0.7325; 0.5048 0.4154 0.7237; 0.3295 0.6757 0.2426; 0.3375 0.4902 0.4657; 0.3333 0.6637 0.7325; 0.6733 0.9970 0.9899; 0.8315 0.4125 0.2407; 0.6697 0.6675 0.2422", "Si": "0.0012 0.6698 0.2570; 0.8368 0.4199 0.7573; 0.6619 0.5057 0.0037", "N": "0.9985 0.0024 0.2007; 0.1589 0.2491 0.2024; 0.9937 0.1643 0.4516; 0.1429 0.4094 0.4426; 0.9956 0.0073 0.7011; 0.1441 0.2582 0.6977; 0.9964 0.1691 0.9502; 0.1619 0.4189 0.9553; 0.0050 0.5212 0.1976; 0.1404 0.7548 0.2061; 0.9978 0.6626 0.4440; 0.1435 0.9104 0.4543; 0.9885 0.4950 0.7030; 0.1447 0.7536 0.7082; 0.9833 0.6560 0.9411; 0.1538 0.9270 0.9454; 0.3261 0.9948 0.2305; 0.5014 0.2142 0.2181; 0.3259 0.1804 0.4649; 0.5219 0.4133 0.4948; 0.3326 0.9815 0.7047; 0.5132 0.2369 0.6967; 0.3213 0.1788 0.9507; 0.5111 0.4411 0.9508; 0.3129 0.5011 0.2148; 0.5040 0.7659 0.1926; 0.3336 0.6849 0.4701; 0.5216 0.9111 0.4548; 0.3134 0.4903 0.6917; 0.5225 0.7486 0.7021; 0.3408 0.6625 0.9635; 0.5010 0.9047 0.9427; 0.6760 0.9924 0.2075; 0.8325 0.2335 0.1969; 0.6769 0.1611 0.4581; 0.8341 0.4148 0.4532; 0.6754 0.9988 0.7097; 0.8340 0.2662 0.7042; 0.6777 0.1739 0.9438; 0.8277 0.4202 0.9465; 0.6748 0.5028 0.1774; 0.8582 0.7521 0.2027; 0.6728 0.6632 0.4577; 0.8358 0.9141 0.4538; 0.7013 0.5061 0.7049; 0.8365 0.7520 0.6974; 0.6732 0.6612 0.9560; 0.8506 0.9050 0.9478"}}, "run_times": ["one phase's search with PET-MAD, and its r²SCAN+rVV10 relaxations in our DFT code, 2 runs (95 atoms): 399 to 971 s each on 4 vCPUs (AMD EPYC).", "one phase's r²SCAN+rVV10 relaxations in our DFT code as a clamped film, with starts and steps from PET-MAD (95 atoms): 93 s on 8 vCPUs (AMD EPYC).", "one route's r²SCAN+rVV10 relaxations and elastic bands in our DFT code, with starts and steps from PET-MAD (95 atoms): 510 s on 8 vCPUs (AMD EPYC 9755).", "r²SCAN+rVV10 single points in our DFT code, with a search for lower electronic states and Bader charges (95 atoms): 548 s on 8 vCPUs (AMD EPYC 9755).", "the phases, bands and saddle relaxed again in r²SCAN, in our DFT code, with steps from PET-MAD (95 atoms): 679 s on 8 vCPUs (AMD EPYC 9755).", "r²SCAN single points in our DFT code, with a search for lower electronic states (95 atoms): 215 s on 8 vCPUs (AMD EPYC 9755).", "the phases, bands and saddle relaxed again in PBEsol, in our DFT code, with steps from PET-MAD (95 atoms): 361 s on 8 vCPUs (AMD EPYC 9755).", "PBEsol single points in our DFT code, with a search for lower electronic states (95 atoms): 52 s on 8 vCPUs (AMD EPYC 9755).", "the phases, bands and saddle relaxed again in LDA, in our DFT code, with steps from PET-MAD (95 atoms): 344 s on 8 vCPUs (AMD EPYC 9755).", "LDA single points in our DFT code, with a search for lower electronic states (95 atoms): 53 s on 8 vCPUs (AMD EPYC 9755).", "HSE06 single points in our DFT code, with a search for lower electronic states (95 atoms): 26 s on one H100."]}